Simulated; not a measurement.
{"film": "amorphous Ga–Zn oxide (Ga:Zn = 1:5)", "defect": "one added H", "method": "Plane-wave PAW DFT in VASP 6.6.1, with the potentials In_d, Ga_d_GW, Zn, O and H, at 450 eV, in a periodic amorphous cell of about 72 metal atoms, made self-consistent at the one k-point (¼, ¼, ¼). Each run begins with a rough one in PBEsol, which in a charged cell gives a BRMIX warning, as it starts from neutral atoms. Every run is a single point at a structure that r²SCAN relaxed in our DFT code, in a cell that a learned potential had quenched. A defect's structure is a minimum from a search about one site. It needn't be the lowest there, nor its charge the stable one. The cell has one defect for about 100 O, and a uniform background cancels any charge. Its O are matched to the perfect film's by the least movement, which also names any vacant site, and a distance from the defect is from the nearest of that site and its H. r²SCAN and LAK are meta-GGAs, and HSE06 is a screened hybrid. A quadrupole coupling, as NMR sees it, is C_Q = eQV_zz/h, where V_zz is the largest principal value in size of the electric field gradient at the nucleus, with the atoms at rest and no spin. η is that tensor's asymmetry, from 0 to 1, and near 1 the sign of C_Q means little. Q is 2.85783 for ²H, −25.58 for ¹⁷O, 772 for ¹¹⁵In, 107 for ⁷¹Ga and 122 for ⁶⁷Zn, in mb (Pyykkö, Mol. Phys. 116, 1328, 2018), the last good to 8%. The cores are frozen, so their polarisation is left out. The atoms described are any H, any hydroxyl's O, the nearest metal to any H on metal and, where electrons are trapped, the nearby metal or pair of metals whose spheres gain most s electrons in r²SCAN. Beside an H, those must also match the metals that hold the electrons in our DFT code. If that leaves no O or no metal, the most changed one is added, which is that within 4 Å whose 1s level the defect moves most, up or down. In, Ga and Zn count as bonded to O within 2.65, 2.35 and 2.5 Å, and to H within 2.45, 2.2 and 2.25, and H to O within 1.3.", "film's_making": "The film is modelled by 7 cubic, periodic and stoichiometric cells of 150 atoms, with no surface and no hydrogen of their own. A learned potential cooled each from a melt, at 30 K/ps from 1,900 to 700 K, at no pressure. Most compositions were cooled more slowly, but those like this one then tend to crystallise. 1 more of this film's cells was dropped for beginning to crystallise. r²SCAN relaxed the cells to zero pressure, though a cube keeps a shear stress of about 1 GPa, and aged them: it put a vacancy (neutral, and +2) or a proton at each O, or a hydride beside each metal atom, relaxed, undid that and relaxed again, and kept any form that was over 0.04 eV lower with no O–O or metal–metal bond. A wider search can still find lower ones. A sputtered or ALD film isn't made so, and its structure may differ.", "known_errors": "Against PySCF's r²SCAN with all electrons in 11 small molecules, the gradients at In, Ga and Zn were on average 10 to 12% too small with the usual potentials, and 2 to 4% with semicore ones, which free the next s and p shells. With either they were about 4% too small at O, and 3% too large at H. In four cells of amorphous InGaZnO₄, semicore potentials raised In's by 10%, Ga's by 9% and Zn's by 4%. No value here is corrected for that. In five defects' cells with the usual potentials, a cutoff of 600 eV or four k-points moved an element's in r²SCAN by under 1% on average. No larger cell was tried, and no second code has repeated a film.", "lab_check": "Against seven measured couplings of Zn, Ga and O in crystalline oxides and hydroxides, r²SCAN's median miss was 20%, which misses our bar of 15%, LAK's 20% and HSE06's 18%. r²SCAN's were 20 to 26% too small at three Ga, 43% at the one Zn, and up to 17% too large at three O. With semicore potentials, which we tried afterwards, its median miss was 18%. We found none at In or H, or in a film.", "series": "Quadrupole couplings: added H atoms in amorphous Ga–Zn oxide (Ga:Zn = 1:5)", "cell": {"name": "cell 6, site 100", "atoms_with_no_defect": "Ga12 Zn60 O78", "side_Å": 12.24, "film's_density_g/cm³": 5.27}, "charge": "−1", "hydrogen_is": "a hydroxyl", "atoms_within_4_Å_of_the_defect_or_described_below,_by_their_numbers_in_this_cell,_xyz_in_Å": "H 150: 0.00 0.00 0.00; O 141: 0.67 -0.73 0.04; O 84: -1.33 0.86 -0.61; Zn 51: -0.73 -2.10 -0.35; Zn 56: 0.05 2.20 -0.88; Zn 55: 1.37 -0.77 2.02; Ga 9: -1.55 -0.31 -2.02; Zn 38: 1.79 -0.61 -1.85; O 83: 1.80 1.43 -1.50; O 100: -1.41 -1.81 1.66; O 86: 0.88 2.64 0.87; Zn 61: 2.56 1.70 0.28; O 105: 0.03 -0.42 -3.08; Zn 40: -2.93 1.27 0.49; Zn 22: -1.45 -0.28 2.88; O 98: 3.01 0.10 1.40; O 121: -1.96 1.54 2.30; O 131: 0.33 -0.26 3.59; Zn 48: -0.36 2.67 2.43; O 117: 2.87 -2.20 -0.98; O 81: 0.17 -3.78 -0.05; O 146: 1.60 -2.67 2.14; Zn 30: -0.22 -3.46 1.98; Zn 63: -2.77 -2.51 -1.77", "about_this_form": ["The perfect film here is a lower form of the cell, to which the search for this defect led.", "Its H is bonded as at charge +1, and metals nearby trap the two further electrons. Except in Ga-rich films with no In, such forms nearly always lie over their site's form at +1 in HSE06, even with the Fermi level at the conduction edge.", "The film doesn't go back once this defect is undone, so its changes include a lasting rearrangement."], "nuclei": [{"nucleus": "²H of atom 150", "is": "a hydroxyl's H", "neighbours_(and_how_many_O_each_metal_has)": "nearest O at 0.990 and 1.70 Å; its O has Zn at 2.00 Å (3 O), Zn at 2.10 Å (4 O), Zn at 2.20 Å (5 O)", "C_Q_MHz": {"r²SCAN": 0.215, "LAK": 0.212, "HSE06": 0.216}, "η": {"r²SCAN": 0.02, "LAK": 0.02, "HSE06": 0.02}}, {"nucleus": "¹⁷O of atom 141", "is": "a hydroxyl's O", "neighbours_(and_how_many_O_each_metal_has)": "Zn at 2.00 Å (3 O), Zn at 2.10 Å (4 O), Zn at 2.20 Å (5 O); H at 0.990 Å", "from_the_defect_Å": 0.99, "in_the_perfect_film": "Ga at 1.89 Å (4 O), Zn at 1.91 Å (4 O), Zn at 2.02 Å (4 O), Zn at 2.05 Å (4 O)", "moved_from_there_Å": 3.18, "in_the_perfect_film_in_r²SCAN": {"C_Q_MHz": -1.52, "η": 0.8}, "C_Q_MHz": {"r²SCAN": -3.9, "LAK": -4.29, "HSE06": -3.95}, "η": {"r²SCAN": 0.73, "LAK": 0.64, "HSE06": 0.73}}, {"nucleus": "⁶⁷Zn of atom 63", "is": "a metal with a share of the trapped electrons", "neighbours": "O at 1.95, 1.97 and 2.06 Å; nearest metal Zn at 2.52 Å", "from_the_defect_Å": 4.14, "in_the_perfect_film": "O at 1.89, 1.91, 1.97 and 2.06 Å; nearest metal Zn at 2.67 Å", "moved_from_there_Å": 0.3, "s_electrons_gained_in_r²SCAN": 0.06, "in_the_perfect_film_in_r²SCAN": {"C_Q_MHz": 22.8, "η": 0.42}, "C_Q_MHz": {"r²SCAN": 15.1, "LAK": 15.8, "HSE06": 16.3}, "η": {"r²SCAN": 0.74, "LAK": 0.78, "HSE06": 0.77}}, {"nucleus": "⁷¹Ga of atom 9", "is": "a metal with a share of the trapped electrons", "neighbours": "O at 1.85, 1.85 and 1.90 Å; nearest metal Zn at 2.53 Å", "from_the_defect_Å": 2.56, "in_the_perfect_film": "O at 1.80, 1.84, 1.85 and 1.89 Å; nearest metal Zn at 2.93 Å", "moved_from_there_Å": 0.29, "s_electrons_gained_in_r²SCAN": 0.06, "in_the_perfect_film_in_r²SCAN": {"C_Q_MHz": 20.3, "η": 0.6}, "C_Q_MHz": {"r²SCAN": 8.8, "LAK": 8.6, "HSE06": 9.3}, "η": {"r²SCAN": 0.68, "LAK": 0.83, "HSE06": 0.77}}], "other_atoms_within_4_Å": {"columns": "the atom (and its neighbours), its distance from the defect in Å, C_Q in MHz in the perfect film in r²SCAN, the same here in r²SCAN, LAK and HSE06, and η here in r²SCAN", "rows": ["O 84 (GaZn2) 1.69 4.39 3.88 3.66 4.03 0.31", "Zn 51 (3 O, was 4 O) 2.26 35.3 17.6 18.2 18.3 0.62", "Zn 56 (4 O) 2.37 20.6 16.1 16.5 16.4 0.58", "Zn 55 (4 O) 2.56 44.8 21.3 21.6 21.8 0.32", "Zn 38 (5 O, was 4 O) 2.64 25.1 17.2 17.6 17.3 0.24", "O 83 (Zn4) 2.75 2.68 -1.62 -1.54 -1.68 0.54", "O 100 (GaZn3, was GaZn2) 2.84 4.64 2.98 2.79 3.13 0.46", "O 86 (Zn4) 2.92 -1.74 -1.55 -1.41 -1.66 0.46", "Zn 61 (4 O) 3.09 14.1 12.9 13.2 -13.1 0.96", "O 105 (GaZn3, was GaZn2) 3.11 4.78 -2.09 -1.94 -2.20 0.38", "Zn 40 (5 O) 3.23 -10.6 -9.9 -10.2 -10.2 0.78", "Zn 22 (4 O) 3.24 19.2 15.4 15.5 15.6 0.57", "O 98 (GaZn3) 3.32 1.00 -1.19 -1.16 -1.25 0.72", "O 121 (Zn4) 3.39 -2.04 2.00 2.00 1.98 0.77", "O 131 (GaZn2) 3.62 4.58 -4.62 -4.43 -4.75 0.98", "Zn 48 (4 O) 3.62 20.8 22.4 23.0 23.2 0.46", "O 117 (Zn4, was Zn5) 3.74 -2.36 2.04 -1.90 2.11 0.99", "O 81 (Zn4) 3.78 3.01 2.16 1.97 2.27 0.31", "O 146 (Zn4) 3.78 -1.73 -0.98 -0.89 -1.01 0.43", "Zn 30 (5 O, was 4 O) 3.99 19.5 -25.5 -25.9 -26.4 0.42"]}, "run_times": ["r²SCAN ground state, with core levels and field gradients, in VASP, 2 runs (150 to 151 atoms): 450 to 495 s each on 16 vCPUs (AMD EPYC, Intel Xeon).", "LAK ground state, with core levels and field gradients, in VASP (151 atoms): 478 s on 16 vCPUs (AMD EPYC).", "HSE06 ground state, with core levels and field gradients, in VASP (151 atoms): 3,201 s on 16 vCPUs (AMD EPYC)."]}